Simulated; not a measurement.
{"material": "amorphous SiO₂/largely crystalline HfO₂ with an oxide layer of B, at 3.6×10¹⁴ cations/cm²", "family": "thinner and thicker dipole layers between amorphous silica and largely crystalline hafnia", "design": {"dopant": "B", "codopant": null, "share": 50, "cations": 4}, "added_cations_1e14_per_cm2": {"B": 3.63}, "method": "Learned potentials made this structure. NEP89 quenched the two films, and PET-MAD relaxed them, and then, with every mass set to 25 u, melted the middle of the stack at 5000 K, held it at 3200 K for 4.5 ps, cooled it to 1400 K in 9 ps and then to 100 K, and relaxed it. r²SCAN at 500 eV (PAW, Γ point, dipole correction) then relaxed it for up to 12 steps, towards 0.12 eV/Å. Atoms tagged 0 stayed where the potentials put them, and those tagged 2 moved as one body. The undoped stacks' and crystalline oxides' values were calculated beforehand in the DFT code, with the same PAW files. A threshold shift is the vacuum step of a blank, which is the same stack with a layer of HfO₂, less this stack's. The blank's layer has as many cations as this one. What HSE06 adds to the blank is taken from a blank with eight. No cell was tested for whether bonds still join the silica to the hafnia.", "check_against_measurements": "At this dose the method failed its check. With La, Al and Y, mean shifts from the blank were 0.165 V off, where predicting no shift gives 0.166, though the three came out in the measured order. From the stack with no layer, which wasn't the check's zero, they were 0.05 V off. The measured values were interpolated or scaled from other doses, and the other elements and quantities are unchecked at this one. No measured shift was compared for B.", "limits": "There is no silicon channel, gate metal or fixed charge, and the layer was put at the interface by hand. The potentials have no explicit long-range electrostatics. PET-MAD's energies favour large dipoles more than r²SCAN's do, so it probably exaggerates differences between layers. The slab's free faces can set its gap. The melt's height is fixed by an assumed volume for each oxide, which the added thickness mostly repeats.", "note": "This is one small glass. Its step scatters from glass to glass by 0.6 to 1.2 V, depending on the layer, so only the mean of many is a prediction. A state's shares are as the DFT code divides it among the atoms, and another division would give other shares.", "zero_of_the_shifts": "The blank only adds HfO₂ to HfO₂, which should shift nothing, yet its vacuum step lies 0.21 ± 0.05 V from that of the stack with no layer, for an unknown cause. So the zero of these shifts is unsure by about that much, and those from the blank were mostly more negative than the measured ones. This layer's mean shift is negative from the blank and positive from the stack with no layer, so the calculation doesn't show which way it moves a threshold.", "threshold_shift_of_all_cells_V": {"mean": -0.098, "standard_error": 0.08, "cells": 127, "mean_from_the_stack_with_no_layer": 0.111}, "r2SCAN": {"vacuum_step_hafnia_less_silica_eV": -0.601, "slab_gap_eV": 4.46, "highest_filled_state_shares": {"O": 0.96, "Si": 0.0, "Hf": 0.04, "B": 0.0}, "lowest_empty_state_shares": {"O": 0.39, "Si": 0.0, "Hf": 0.61, "B": 0.0}, "threshold_shift_V": 0.309, "largest_force_left_eV_per_angstrom": 0.089, "dopants": {"B": {"effective_coordination_number": 2.95, "oxygen_bond_angstrom": 1.375, "share_of_its_oxygens_on_Si": 0.0, "share_of_its_oxygens_on_Hf": 1.0}}, "Si_O_Si_bridges": 48, "oxygens_on_one_Si": 0, "O_O_bonds": 0}, "structure_from_the_learned_potentials": {"cell_angstrom": [10.5, 10.5, 28.0], "elements": "O O O O Si O O Si O Si O Si O O O O O Si Si O O Si Si Si O Si O O O Si O O O Si Si O O O Si O Si O O Si O Si O O Si O O O O O Si O O O O O O Si O Si Si O O O Si O O Si O O Hf O O O O O Hf O Hf Hf O O O Hf Hf O Hf Hf O O Hf Hf O O O O O O O O O Hf O O Hf Hf O O O O O O O Hf O O O Hf Hf Hf O Hf Hf O O O Hf O O O Hf O O O Hf O Hf O Hf O O B O O O B B O B O", "tags": "1110101011001110101010100111111101010000011100000000000110011100111100011122121222121121222221111111221212212122121121211121112222122112211121221111111111", "positions_angstrom": [[8.477, 4.652, 14.571], [7.703, 8.369, 9.847], [9.887, 2.429, 12.266], [5.884, 2.443, 5.765], [0.761, 1.72, 11.79], [0.564, 1.267, 5.68], [7.273, 1.747, 12.21], [8.22, 1.629, 8.565], [8.704, 6.023, 9.7], [3.677, 5.323, 10.769], [4.979, 0.571, 7.53], [3.121, 4.092, 7.948], [6.558, 9.639, 11.912], [0.497, 9.39, 9.991], [1.015, 8.019, 12.151], [8.508, 2.124, 5.525], [9.122, 9.285, 11.866], [9.2, 8.319, 6.142], [1.443, 8.287, 9.252], [8.0, 7.351, 5.536], [5.775, 0.921, 10.122], [5.835, 0.018, 8.783], [7.732, 8.562, 11.458], [1.862, 1.843, 9.042], [3.276, 1.653, 5.896], [4.327, 7.812, 9.331], [8.522, 2.13, 10.042], [3.148, 4.945, 9.301], [10.211, 5.731, 11.854], [1.036, 6.551, 11.424], [8.065, 4.262, 11.594], [0.962, 6.839, 9.824], [7.012, 6.582, 7.813], [8.667, 5.739, 11.306], [3.934, 6.487, 6.435], [2.954, 8.538, 9.787], [9.583, 1.3, 7.762], [5.411, 6.386, 5.74], [4.66, 1.943, 6.715], [0.157, 7.94, 5.493], [6.974, 6.236, 6.212], [0.788, 0.154, 12.35], [3.215, 1.894, 10.002], [8.432, 2.676, 11.558], [1.915, 0.639, 7.95], [9.534, 1.0, 6.158], [1.792, 3.168, 8.08], [2.84, 7.321, 5.575], [8.152, 7.243, 8.773], [7.395, 0.229, 8.377], [2.162, 9.77, 5.69], [4.149, 7.168, 7.876], [7.429, 4.682, 5.894], [3.195, 5.057, 6.66], [1.643, 8.293, 6.072], [4.686, 1.354, 12.286], [4.65, 6.629, 10.453], [9.048, 9.944, 5.891], [7.467, 2.858, 7.807], [6.414, 7.531, 16.891], [4.231, 3.927, 11.431], [6.118, 0.731, 11.694], [4.41, 3.12, 7.804], [1.981, 0.748, 6.305], [3.613, 2.396, 11.522], [0.703, 1.729, 10.159], [5.382, 9.016, 9.144], [2.155, 2.395, 12.285], [7.337, 3.072, 6.199], [9.196, 7.953, 7.745], [1.437, 8.235, 7.669], [0.204, 9.322, 11.597], [7.566, 0.34, 17.585], [0.397, 3.366, 18.839], [2.169, 0.552, 22.079], [0.417, 6.951, 22.503], [8.012, 8.045, 14.741], [2.173, 9.799, 20.495], [2.206, 3.863, 16.802], [5.67, 9.806, 20.492], [9.168, 0.554, 22.077], [5.67, 7.279, 20.692], [9.148, 9.923, 18.359], [5.669, 0.556, 22.076], [7.635, 8.388, 18.781], [0.382, 8.737, 18.875], [5.669, 2.029, 20.686], [1.949, 9.89, 18.418], [7.42, 8.393, 20.975], [7.42, 4.511, 22.448], [5.669, 5.806, 22.08], [0.421, 3.139, 20.977], [3.921, 4.51, 22.452], [8.728, 5.637, 16.617], [5.802, 4.574, 18.379], [4.604, 1.184, 14.939], [0.938, 1.171, 15.424], [9.72, 3.564, 16.492], [10.375, 8.722, 14.513], [2.432, 5.784, 11.732], [0.419, 4.509, 22.448], [9.17, 7.274, 20.682], [0.205, 0.664, 18.046], [7.422, 6.953, 22.502], [3.575, 8.636, 18.773], [7.42, 3.143, 20.974], [2.169, 7.272, 20.689], [4.949, 9.562, 16.284], [3.918, 8.391, 20.979], [4.383, 4.882, 15.079], [7.42, 9.761, 22.45], [0.418, 9.758, 22.446], [4.042, 3.217, 18.759], [2.17, 2.022, 20.688], [2.237, 9.076, 16.556], [0.473, 5.9, 18.346], [3.917, 6.952, 22.507], [0.873, 2.346, 17.02], [9.171, 2.025, 20.688], [5.69, 5.833, 13.986], [4.677, 1.945, 16.843], [2.209, 5.006, 18.417], [3.919, 3.142, 20.977], [1.506, 9.928, 14.877], [5.932, 4.83, 16.352], [7.225, 6.166, 15.138], [2.169, 5.802, 22.081], [5.669, 4.557, 20.494], [3.919, 1.702, 22.503], [3.921, 9.76, 22.452], [9.339, 4.727, 18.408], [7.418, 1.703, 22.501], [9.167, 9.802, 20.492], [6.462, 0.556, 14.715], [6.917, 9.752, 16.111], [9.17, 4.551, 20.491], [0.419, 1.7, 22.506], [7.19, 6.08, 18.638], [4.067, 7.891, 16.97], [2.653, 1.38, 17.955], [9.169, 5.805, 22.075], [4.153, 3.053, 14.398], [0.42, 8.388, 20.974], [2.172, 4.551, 20.496], [4.035, 5.922, 18.213], [3.81, 2.152, 17.832], [9.07, 9.112, 16.466], [7.477, 3.533, 18.79], [7.811, 6.989, 11.995], [7.096, 7.332, 18.119], [9.244, 8.575, 15.203], [3.246, 10.443, 14.217], [9.05, 4.544, 15.786], [3.435, 6.552, 15.645]]}, "structure_after_r2SCAN": {"cell_angstrom": [10.5, 10.5, 28.0], "elements": "O O O O Si O O Si O Si O Si O O O O O Si Si O O Si Si Si O Si O O O Si O O O Si Si O O O Si O Si O O Si O Si O O Si O O O O O Si O O O O O O Si O Si Si O O O Si O O Si O O Hf O O O O O Hf O Hf Hf O O O Hf Hf O Hf Hf O O Hf Hf O O O O O O O O O Hf O O Hf Hf O O O O O O O Hf O O O Hf Hf Hf O Hf Hf O O O Hf O O O Hf O O O Hf O Hf O Hf O O B O O O B B O B O", "tags": "1110101011001110101010100111111101010000011100000000000110011100111100011122121222121121222221111111221212212122121121211121112222122112211121221111111111", "positions_angstrom": [[8.098, 4.958, 14.422], [7.651, 8.361, 9.829], [9.837, 2.482, 12.24], [5.884, 2.443, 5.765], [0.699, 1.771, 11.75], [0.564, 1.267, 5.68], [7.221, 1.78, 12.191], [8.22, 1.629, 8.565], [8.71, 6.046, 9.715], [3.648, 5.356, 10.761], [4.979, 0.571, 7.53], [3.121, 4.092, 7.948], [6.498, 9.655, 11.907], [0.493, 9.422, 9.97], [0.939, 8.062, 12.152], [8.508, 2.124, 5.525], [9.059, 9.343, 11.769], [9.2, 8.319, 6.142], [1.431, 8.302, 9.252], [8.0, 7.351, 5.536], [5.75, 0.913, 10.128], [5.835, 0.018, 8.783], [7.671, 8.585, 11.44], [1.862, 1.843, 9.042], [3.276, 1.653, 5.896], [4.315, 7.82, 9.328], [8.505, 2.134, 10.039], [3.118, 4.961, 9.295], [10.18, 5.758, 11.87], [0.996, 6.588, 11.434], [8.017, 4.29, 11.558], [0.929, 6.867, 9.833], [7.012, 6.582, 7.813], [8.636, 5.766, 11.322], [3.934, 6.487, 6.435], [2.94, 8.539, 9.789], [9.583, 1.3, 7.762], [5.411, 6.386, 5.74], [4.66, 1.943, 6.715], [0.157, 7.94, 5.493], [6.974, 6.236, 6.212], [0.694, 0.205, 12.331], [3.199, 1.91, 9.998], [8.376, 2.706, 11.541], [1.915, 0.639, 7.95], [9.534, 1.0, 6.158], [1.792, 3.168, 8.08], [2.84, 7.321, 5.575], [8.152, 7.243, 8.773], [7.395, 0.229, 8.377], [2.162, 9.77, 5.69], [4.149, 7.168, 7.876], [7.429, 4.682, 5.894], [3.195, 5.057, 6.66], [1.643, 8.293, 6.072], [4.616, 1.404, 12.272], [4.638, 6.642, 10.445], [9.048, 9.944, 5.891], [7.467, 2.858, 7.807], [6.048, 7.798, 16.718], [4.197, 3.96, 11.411], [6.056, 0.755, 11.717], [4.41, 3.12, 7.804], [1.981, 0.748, 6.305], [3.56, 2.445, 11.514], [0.672, 1.732, 10.125], [5.363, 9.022, 9.126], [2.08, 2.465, 12.23], [7.337, 3.072, 6.199], [9.196, 7.953, 7.745], [1.437, 8.235, 7.669], [0.144, 9.356, 11.562], [7.219, 0.633, 17.382], [-0.049, 3.652, 18.702], [1.71, 0.868, 21.947], [-0.042, 7.266, 22.372], [7.669, 8.312, 14.591], [1.714, 10.114, 20.363], [1.766, 4.138, 16.651], [5.211, 10.122, 20.36], [8.71, 0.869, 21.945], [5.211, 7.595, 20.56], [8.744, 10.201, 18.23], [5.21, 0.871, 21.944], [7.183, 8.692, 18.632], [-0.036, 9.032, 18.742], [5.21, 2.345, 20.554], [1.526, 10.194, 18.299], [6.962, 8.708, 20.843], [6.961, 4.826, 22.317], [5.21, 6.121, 21.948], [-0.038, 3.454, 20.845], [3.462, 4.825, 22.32], [8.283, 5.918, 16.489], [5.355, 4.869, 18.242], [4.311, 1.429, 14.877], [0.496, 1.436, 15.289], [9.301, 3.856, 16.343], [10.046, 8.957, 14.414], [2.404, 5.83, 11.732], [-0.039, 4.824, 22.317], [8.711, 7.59, 20.551], [-0.217, 0.963, 17.932], [6.964, 7.268, 22.37], [3.15, 8.943, 18.648], [6.962, 3.458, 20.843], [1.711, 7.587, 20.557], [4.584, 9.854, 16.183], [3.46, 8.706, 20.847], [3.986, 5.16, 14.921], [6.961, 10.076, 22.318], [-0.041, 10.074, 22.314], [3.56, 3.532, 18.627], [1.711, 2.337, 20.556], [1.848, 9.369, 16.436], [0.037, 6.172, 18.199], [3.459, 7.267, 22.375], [0.428, 2.632, 16.882], [8.712, 2.34, 20.556], [5.291, 6.105, 13.824], [4.303, 2.243, 16.769], [1.774, 5.282, 18.275], [3.46, 3.457, 20.845], [1.137, 10.228, 14.744], [5.509, 5.136, 16.21], [6.815, 6.454, 14.99], [1.71, 6.117, 21.949], [5.21, 4.873, 20.362], [3.46, 2.017, 22.371], [3.462, 10.075, 22.32], [8.9, 5.018, 18.278], [6.96, 2.018, 22.369], [8.708, 10.118, 20.36], [6.143, 0.734, 14.564], [6.569, 9.959, 15.983], [8.712, 4.867, 20.359], [-0.039, 2.015, 22.375], [6.739, 6.376, 18.519], [3.627, 8.206, 16.835], [2.226, 1.673, 17.803], [8.71, 6.12, 21.943], [3.882, 3.288, 14.278], [-0.038, 8.703, 20.842], [1.713, 4.866, 20.364], [3.584, 6.223, 18.08], [3.379, 2.45, 17.709], [8.718, 9.324, 16.36], [7.024, 3.839, 18.653], [7.771, 7.018, 11.997], [6.671, 7.617, 17.977], [8.901, 8.816, 15.089], [2.901, 10.766, 14.173], [8.632, 4.84, 15.653], [3.058, 6.839, 15.502]]}, "run_times": ["melt and quench of 2 cells with the learned potential PET-MAD, 64 runs (154 atoms): 2,157 to 5,452 s each on 4 vCPUs (AMD EPYC, Intel Xeon).", "r²SCAN relaxation, 128 runs (154 atoms): 102 to 802 s each on 16 vCPUs (AMD EPYC, Intel Xeon).", "HSE06 single point, 4 runs (154 atoms): 323 to 417 s each on 16 vCPUs (AMD EPYC)."]}